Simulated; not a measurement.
{"formula": "BaAu4As3", "space_group": "P4/mmm", "property": "Bader charges", "method": {"name": "r²SCAN, with Bader's analysis of the density", "program": "our DFT code", "known_error": "In our tests on over 100 crystals, our DFT code's and VASP's mean charges of an element differed by 0.01 e in the median, and by about 0.3 e at most, in perchlorates, where our DFT code's match a calculation with all the electrons."}, "notes": ["Sites are numbered by element in the order of the structure's list, and are given only where an element's atoms differ by 0.05 e or more.", "A Bader charge is not an oxidation state: in a salt it's usually smaller, and in an alloy it also counts how the atoms share the space.", "Our own script averages the atoms' charges, and gives any maximum of the density on a bond between two like atoms of a non-metal or metalloid to those atoms.", "Electrons between the atoms, as in an electride, count as an atom's unless the density has a maximum there.", "The values leave out spin–orbit coupling."], "values": {"mean_charges_e": {"Ba": 1.35, "Au": -0.27, "As": -0.09}, "charges_of_unlike_sites_e": {"As1": 0.09, "As2": -0.18}, "mean_basin_volumes_Å3": {"Ba": 25.0, "Au": 23.0, "As": 20.1}}, "structure": {"cell": {"a": 4.702, "c": 8.017}, "sites": [["Ba", "1a", 0, 0, 0], ["Au", "4i", 0, 0.5, 0.3198], ["As", "1b", 0, 0, 0.5], ["As", "2h", 0.5, 0.5, 0.1588]], "relaxed_in": "r²SCAN", "starting_structure": "a calculated one from the Alexandria database"}, "ground_state": {"method": "r²SCAN", "program": "our DFT code", "energy_above_hull_meV_per_atom": 152, "magnetic_order": "none"}, "run_times": {"this_property": ["Our DFT code, r²SCAN single point with Bader charges (8 atoms, 486 k-points): 19 s on 4 vCPUs (AMD EPYC)."]}}